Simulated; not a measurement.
{"formula": "Na3LiPu2S6", "space_group": "C2/m", "property": "magnetic ordering temperature, exchange couplings and magnons", "method": {"name": "r²SCAN fit to collinear orders' energies, with a classical Monte Carlo", "program": "The DFT code and UppASD 6.0.2", "known_error": "Our tests had too few crystals with such spins to give its error."}, "notes": ["These values belong to the calculated collinear order, which may well not be the real one, and another order would have others.", "The couplings are from the energies of collinear orders, with the relaxed crystal held. 19 runs were made, in cells of up to 24 atoms. The k-meshes have 40 to 80 points.", "The Curie–Weiss temperature is much rougher than an ordering temperature, and can have the wrong sign where couplings compete.", "With the same couplings, quantum spins S would have mean-field and Curie–Weiss temperatures (S + 1)/S times as large as these classical ones.", "The remaining notes are on the crystal's structure and ground state.", "A partly filled 5f shell has several states in r²SCAN, and a calculation can end in one that is up to 0.1 eV per atom above the lowest, with another gap and another ranking of the magnetic orders.", "r²SCAN puts the filled 5f levels of plutonium too high and the empty ones too low, so the real gap may be much wider than r²SCAN's.", "r²SCAN can choose the wrong magnetic order, or give one to a crystal that really has none."], "caution": "Some of these results are doubtful; see the notes after them.", "values": {"curie_temperature_K": null}, "structure": {"cell": {"a": 6.832, "b": 11.986, "c": 6.931, "beta": 109.47}, "sites": [["Na", "2a", 0, 0, 0], ["Na", "4g", 0, 0.3385, 0], ["Li", "2d", 0, 0.5, 0.5], ["Pu", "4h", 0, 0.1668, 0.5], ["S", "4i", 0.2305, 0, 0.7258], ["S", "8j", 0.2471, 0.3272, 0.7257]], "relaxed_in": "r²SCAN", "starting_structure": "a calculated one from the Alexandria database"}, "ground_state": {"method": "r²SCAN", "program": "dft", "energy_above_hull_meV_per_atom": 2, "magnetic_order": "ferromagnetic", "kind_of_order_is_decided_in_this_method": false}, "notes_on_the_results": {"notes": ["The fit is too poor for any of the figures below to be given as a value. Such a misfit comes from couplings of more than two spins, from orbitals that are filled differently in different orders, or from longer couplings than could be fitted.", "They are fitted to E = −Σ J e·e over pairs of unit vectors, so a positive J favours parallel spins. There are 7 couplings, out to 7.9 Å, which take in those of longer bonds. Of the couplings, 5 are too small to tell from none, and taken as none. The fit misses the energies by 6.3 meV per spin, where those energies span 42 meV per spin. The spins are Pu 4.0 μB, by the orders' net moments. Spin–orbit coupling is left out, and the functional describes the f moments of Pu badly, so what follows may be far from the truth.", "The chief couplings in meV, each with the first atom's number of such neighbours: Pu–Pu +16.2 (2 at 3.96 Å), +8.2 (1 at 4.00 Å).", "All of one atom's couplings add up to: Pu +40.6 meV.", "In the model this order is stable against every small turn, so no spiral, canting or other order lies lower.", "In a classical Monte Carlo (UppASD) it orders at 52 K, against 157 K in mean field. In one direction its order has next to no stiffness, since its layers or chains are hardly coupled or since couplings cancel, and a lone layer or chain of such spins never quite orders. So the Monte Carlo's figure is only an estimate: the temperature at which the order spreads across the finite sample that was simulated, or across one of its layers. Whether and where the real crystal orders would depend on its anisotropy and on quantum fluctuations, which are left out. The Curie–Weiss temperature is +157 K for these classical spins.", "Magnons, by UppASD's linear spin-wave theory without anisotropy: their band is 41 meV wide, and some spins twist almost freely, at least in one direction, so no stiffness is given for the long waves.", "The remaining notes are on the crystal's structure and ground state.", "The ground state's moments on plutonium are the spins alone, without the orbital moments that spin–orbit coupling brings. The real moments on plutonium, and their order, may be quite different, or they may vanish.", "The magnetic order is undecided, since the lowest states are too close to rank with confidence.", "The gap depends on the order: in r²SCAN and on the same k-points, another state, with opposed spins and no net moment, has a gap that is 0.05 eV wider."]}, "run_times": {"this_property": ["r²SCAN single point, 2 runs (12 atoms, 80 k-points, spin-polarised): 95 s to 2.4 min each on 4 vCPUs (Intel Xeon).", "r²SCAN single point, 17 runs (24 atoms, spin-polarised): from 18 s (40 k-points) to 11 min (50 k-points) on 16 vCPUs, summing to 37 min.", "UppASD, classical Heisenberg Monte Carlo temperature scan with the model's ground state and spin waves (2 spins and 3 couplings per cell, supercells of some thousands of spins): 25 s on 16 vCPUs (AMD EPYC).", "Together these used 10 vCPU-hours."]}}